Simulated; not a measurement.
{"material": "amorphous SiO₂/largely crystalline HfO₂ with an oxide layer of 75% Ba and 25% W", "family": "dipole layers between amorphous silica and largely crystalline hafnia", "design": {"dopant": "W", "codopant": "Ba", "share": 75}, "added_cations_1e14_per_cm2": {"Ba": 5.44, "W": 1.81}, "method": "Learned potentials made this structure. NEP89 quenched the two films, and PET-MAD relaxed them, and then, with every mass set to 25 u, melted the middle of the stack at 5000 K, held it at 3200 K for 4.5 ps, cooled it to 1400 K in 9 ps and then to 100 K, and relaxed it. r²SCAN at 500 eV (PAW, Γ point, dipole correction) then relaxed it for up to 12 steps, towards 0.12 eV/Å. Atoms tagged 0 stayed where the potentials put them, and those tagged 2 moved as one body. The undoped stacks' and crystalline oxides' values were calculated beforehand in the DFT code, with the same PAW files. A threshold shift is the vacuum step of a blank, which is the same stack with a layer of HfO₂, less this stack's.", "check_against_measurements": "This method missed its check: for six elements, differences between mean shifts were 0.32 V off, where 0.25 was allowed and predicting no change gives 0.44. That supports a large change's direction, and not its size. The other quantities are unchecked. No measured shift was compared for Ba. No measured shift was compared for W.", "limits": "There is no silicon channel, gate metal or fixed charge, and the layer was put at the interface by hand. The potentials have no explicit long-range electrostatics. PET-MAD's energies favour large dipoles more than r²SCAN's do, so it probably exaggerates differences between layers. The slab's free faces can set its gap. The melt's height is fixed by an assumed volume for each oxide, which the added thickness mostly repeats.", "note": "This is one small glass. Its step scatters from glass to glass by 0.6 to 1.2 V, depending on the layer, so only the mean of many is a prediction. A state's shares are as the DFT code divides it among the atoms, and another division would give other shares.", "zero_of_the_shifts": "The blank only adds HfO₂ to HfO₂, which should shift nothing, yet its vacuum step lies 0.26 ± 0.05 V from that of the stack with no layer, for an unknown cause. So the zero of these shifts is unsure by about that much, and those from the blank were mostly more negative than the measured ones.", "threshold_shift_of_all_cells_V": {"mean": -1.109, "standard_error": 0.077, "cells": 126, "mean_from_the_stack_with_no_layer": -0.844}, "r2SCAN": {"vacuum_step_hafnia_less_silica_eV": 0.872, "slab_gap_eV": 3.571, "highest_filled_state_shares": {"O": 0.95, "Si": 0.0, "Hf": 0.05, "Ba": 0.0, "W": 0.0}, "lowest_empty_state_shares": {"O": 0.72, "Si": 0.22, "Hf": 0.0, "Ba": 0.05, "W": 0.01}, "threshold_shift_V": -2.768, "largest_force_left_eV_per_angstrom": 0.083, "dopants": {"Ba": {"effective_coordination_number": 5.75, "oxygen_bond_angstrom": 2.705, "share_of_its_oxygens_on_Si": 0.54, "share_of_its_oxygens_on_Hf": 0.39}, "W": {"effective_coordination_number": 4.35, "oxygen_bond_angstrom": 1.823, "share_of_its_oxygens_on_Si": 0.22, "share_of_its_oxygens_on_Hf": 0.33}}, "Si_O_Si_bridges": 43, "oxygens_on_one_Si": 11, "O_O_bonds": 0}, "structure_from_the_learned_potentials": {"cell_angstrom": [10.5, 10.5, 30.0], "elements": "O O O O Si Si O Si Si Si Si O O Si O O O O Si O O O Si O O O Si Si O Si Si Si Si O O O O Si O O O Si O Si O O O O Si O O O O O O Si Si O Si O O O O O Si O O O O Si O O Hf O O O O O O O O O O O O O O Hf O Hf O Hf O O Hf O O O O O Hf Hf O Hf O O O O O Hf O Hf Hf Hf O Hf O Hf O Hf O O O O O O Hf Hf Hf O Hf O O O Hf Hf Hf O O O O Hf Hf O O O O Ba O O O O O Ba O O Ba O Ba Ba Ba W W O", "tags": "11100110101111110100100100100100010101110111101110000011010011101010010111211112112221122211221212112121222222211222121212121112221211212112111211111111111111111111", "positions_angstrom": [[1.818, 3.542, 10.827], [9.834, 6.072, 12.668], [1.63, 4.714, 13.207], [1.158, 9.436, 7.343], [10.282, 9.322, 8.15], [8.245, 3.17, 12.018], [4.527, 9.969, 10.677], [3.871, 9.848, 6.658], [2.441, 3.523, 12.366], [7.702, 5.45, 6.609], [3.634, 0.253, 9.55], [4.133, 7.289, 10.871], [1.234, 6.086, 10.979], [8.584, 5.63, 13.608], [5.788, 8.49, 12.476], [10.363, 0.955, 11.448], [6.388, 6.367, 6.41], [1.113, 9.301, 12.024], [8.786, 3.986, 9.002], [4.925, 8.612, 6.488], [10.268, 4.514, 9.343], [4.45, 1.598, 8.979], [5.206, 7.167, 7.171], [6.867, 8.971, 17.22], [5.641, 7.363, 8.736], [8.546, 9.056, 5.57], [4.348, 8.686, 11.74], [4.771, 2.083, 7.466], [7.656, 3.997, 5.875], [1.239, 4.789, 9.996], [1.164, 9.407, 5.732], [3.706, 4.853, 8.066], [9.131, 0.048, 5.973], [4.77, 5.045, 9.341], [3.899, 6.18, 7.13], [8.098, 3.433, 10.359], [9.299, 10.493, 7.602], [0.188, 1.854, 12.824], [3.345, 8.841, 12.937], [5.924, 4.148, 19.072], [9.624, 7.906, 7.689], [0.844, 10.317, 10.858], [1.655, 7.198, 13.495], [6.095, 7.496, 17.198], [8.1, 8.745, 11.443], [0.422, 7.996, 5.324], [2.162, 0.488, 10.162], [7.609, 1.726, 12.25], [5.267, 6.454, 10.018], [3.931, 3.467, 7.234], [6.352, 2.299, 7.334], [4.395, 0.877, 6.423], [0.125, 0.099, 5.266], [2.744, 9.601, 5.473], [9.071, 5.37, 15.095], [1.663, 8.888, 13.528], [9.46, 7.758, 6.054], [7.554, 6.933, 13.429], [7.792, 2.586, 6.68], [8.871, 6.288, 5.833], [6.563, 6.43, 11.003], [7.159, 6.261, 17.261], [7.705, 4.441, 12.87], [8.246, 1.367, 5.69], [7.124, 7.636, 12.0], [8.867, 2.793, 7.891], [3.968, 3.786, 12.539], [2.251, 5.004, 8.765], [7.91, 5.144, 8.215], [0.941, 6.055, 12.602], [3.472, 9.816, 8.246], [10.452, 9.564, 9.708], [1.868, 2.412, 19.414], [3.115, 5.95, 21.077], [1.439, 9.43, 24.731], [5.644, 7.46, 18.818], [8.45, 4.172, 19.043], [4.281, 2.328, 16.882], [5.637, 5.952, 20.819], [6.681, 5.931, 24.734], [0.385, 9.368, 20.743], [3.101, 4.214, 19.163], [1.753, 7.679, 22.914], [9.496, 9.434, 24.681], [9.493, 5.938, 24.689], [8.387, 5.887, 21.033], [0.436, 2.48, 20.858], [5.534, 0.682, 24.302], [4.284, 4.189, 22.721], [8.126, 5.935, 23.212], [5.657, 9.35, 20.652], [4.449, 7.661, 20.563], [4.283, 0.682, 22.716], [7.009, 4.184, 22.918], [7.102, 5.828, 19.337], [7.008, 0.683, 22.918], [3.112, 2.378, 21.02], [4.239, 5.942, 24.679], [0.416, 5.881, 20.896], [8.394, 0.687, 19.12], [5.537, 4.183, 24.306], [4.505, 0.625, 20.541], [7.007, 7.683, 22.92], [4.542, 4.172, 20.588], [1.756, 0.682, 22.914], [9.536, 0.683, 22.728], [9.495, 2.433, 24.683], [6.682, 9.433, 24.734], [1.754, 4.185, 22.908], [2.871, 9.431, 23.198], [4.24, 9.434, 24.671], [9.769, 0.678, 20.606], [1.773, 9.422, 19.279], [0.291, 0.681, 24.309], [9.535, 4.185, 22.729], [5.533, 7.682, 24.306], [0.187, 8.983, 14.465], [0.292, 4.182, 24.31], [5.975, 1.074, 15.062], [0.289, 7.68, 24.312], [0.652, 0.752, 19.096], [1.438, 5.928, 24.732], [8.39, 9.463, 21.053], [1.438, 2.435, 24.725], [3.128, 0.603, 19.038], [1.142, 1.622, 16.387], [7.071, 2.411, 19.368], [2.874, 5.933, 23.201], [8.124, 9.433, 23.21], [4.241, 2.434, 24.67], [9.764, 4.165, 20.587], [6.682, 2.433, 24.73], [5.878, 0.696, 18.962], [3.117, 9.421, 21.017], [8.126, 2.433, 23.208], [9.716, 7.651, 20.6], [2.873, 2.434, 23.196], [5.62, 2.386, 20.833], [8.384, 2.448, 21.03], [9.536, 7.68, 22.728], [1.504, 9.485, 17.147], [1.833, 5.899, 19.489], [7.162, 9.542, 19.256], [4.283, 7.681, 22.718], [9.473, 10.254, 16.33], [10.173, 1.186, 14.186], [3.001, 7.654, 19.115], [4.505, 5.836, 13.96], [7.229, 2.509, 17.221], [5.821, 4.039, 15.155], [8.293, 7.711, 19.186], [0.645, 4.16, 18.898], [1.777, 2.125, 12.919], [7.624, 0.345, 10.181], [4.947, 7.49, 16.107], [2.206, 10.097, 14.605], [9.637, 3.312, 16.551], [9.826, 3.183, 12.461], [8.037, 10.209, 14.038], [4.158, 10.042, 16.41], [9.472, 7.553, 16.664], [5.807, 2.545, 16.068], [0.678, 10.492, 15.815], [0.51, 7.493, 18.928]]}, "structure_after_r2SCAN": {"cell_angstrom": [10.5, 10.5, 30.0], "elements": "O O O O Si Si O Si Si Si Si O O Si O O O O Si O O O Si O O O Si Si O Si Si Si Si O O O O Si O O O Si O Si O O O O Si O O O O O O Si Si O Si O O O O O Si O O O O Si O O Hf O O O O O O O O O O O O O O Hf O Hf O Hf O O Hf O O O O O Hf Hf O Hf O O O O O Hf O Hf Hf Hf O Hf O Hf O Hf O O O O O O Hf Hf Hf O Hf O O O Hf Hf Hf O O O O Hf Hf O O O O Ba O O O O O Ba O O Ba O Ba Ba Ba W W O", "tags": "11100110101111110100100100100100010101110111101110000011010011101010010111211112112221122211221212112121222222211222121212121112221211212112111211111111111111111111", "positions_angstrom": [[1.642, 3.436, 10.75], [9.884, 5.889, 12.564], [1.756, 4.632, 13.1], [1.158, 9.436, 7.343], [10.282, 9.322, 8.15], [8.194, 3.092, 11.986], [4.451, 9.944, 10.692], [3.871, 9.848, 6.658], [2.393, 3.362, 12.227], [7.702, 5.45, 6.609], [3.604, 0.262, 9.558], [4.111, 7.262, 10.853], [1.293, 6.047, 10.94], [8.6, 5.537, 13.479], [5.821, 8.445, 12.394], [10.31, 0.813, 11.553], [6.388, 6.367, 6.41], [1.281, 9.191, 11.85], [8.786, 3.986, 9.002], [4.925, 8.612, 6.488], [10.244, 4.572, 9.292], [4.45, 1.598, 8.979], [5.206, 7.167, 7.171], [6.633, 8.127, 16.91], [5.641, 7.363, 8.736], [8.546, 9.056, 5.57], [4.333, 8.644, 11.759], [4.771, 2.083, 7.466], [7.656, 3.997, 5.875], [1.212, 4.763, 9.96], [1.164, 9.407, 5.732], [3.706, 4.853, 8.066], [9.131, 0.048, 5.973], [4.773, 5.029, 9.318], [3.899, 6.18, 7.13], [8.116, 3.374, 10.331], [9.299, 10.493, 7.602], [0.12, 1.763, 12.895], [3.372, 8.763, 12.994], [5.496, 3.212, 18.745], [9.624, 7.906, 7.689], [0.846, 10.301, 10.836], [1.621, 7.129, 13.453], [5.796, 6.693, 16.909], [8.08, 8.65, 11.238], [0.422, 7.996, 5.324], [2.109, 0.547, 10.1], [7.532, 1.664, 12.196], [5.236, 6.438, 9.998], [3.931, 3.467, 7.234], [6.352, 2.299, 7.334], [4.395, 0.877, 6.423], [0.125, 0.099, 5.266], [2.744, 9.601, 5.473], [9.003, 5.195, 14.962], [1.63, 8.804, 13.424], [9.46, 7.758, 6.054], [7.642, 6.9, 13.305], [7.792, 2.586, 6.68], [8.871, 6.288, 5.833], [6.529, 6.336, 10.97], [6.74, 5.372, 16.965], [7.631, 4.407, 12.756], [8.246, 1.367, 5.69], [7.13, 7.574, 11.888], [8.867, 2.793, 7.891], [3.944, 3.466, 12.2], [2.251, 5.004, 8.765], [7.91, 5.144, 8.215], [0.998, 5.962, 12.555], [3.472, 9.816, 8.246], [10.425, 9.582, 9.696], [1.399, 1.483, 18.934], [2.677, 5.008, 20.744], [0.977, 8.488, 24.403], [5.312, 6.756, 18.52], [8.01, 3.264, 18.734], [3.99, 1.601, 16.541], [5.183, 5.046, 20.424], [6.219, 4.99, 24.405], [-0.05, 8.43, 20.514], [2.656, 3.295, 18.802], [1.291, 6.738, 22.586], [9.034, 8.493, 24.353], [9.031, 4.997, 24.36], [7.938, 4.958, 20.713], [-0.017, 1.571, 20.422], [5.072, -0.26, 23.974], [3.822, 3.247, 22.393], [7.664, 4.993, 22.883], [5.196, 8.457, 20.431], [4.027, 6.749, 20.25], [3.821, -0.26, 22.388], [6.547, 3.242, 22.59], [6.683, 4.898, 19.017], [6.546, -0.259, 22.589], [2.664, 1.447, 20.634], [3.777, 5.0, 24.351], [-0.012, 4.978, 20.564], [7.952, -0.267, 18.83], [5.075, 3.242, 23.977], [4.046, -0.262, 20.226], [6.545, 6.742, 22.592], [4.077, 3.226, 20.237], [1.294, -0.26, 22.586], [9.074, -0.258, 22.399], [9.033, 1.491, 24.354], [6.22, 8.492, 24.405], [1.292, 3.244, 22.58], [2.409, 8.489, 22.869], [3.778, 8.493, 24.342], [9.331, -0.248, 20.301], [1.358, 8.486, 19.054], [-0.171, -0.26, 23.98], [9.073, 3.244, 22.4], [5.071, 6.741, 23.978], [0.044, 8.929, 14.15], [-0.17, 3.24, 23.981], [5.672, 0.345, 14.704], [-0.173, 6.739, 23.984], [0.226, -0.274, 18.847], [0.976, 4.986, 24.404], [7.938, 8.518, 20.75], [0.976, 1.494, 24.397], [2.718, -0.332, 18.684], [0.942, 1.131, 16.717], [6.651, 1.468, 19.053], [2.412, 4.991, 22.872], [7.662, 8.492, 22.882], [3.779, 1.492, 24.342], [9.337, 3.256, 20.27], [6.22, 1.491, 24.401], [5.442, -0.252, 18.638], [2.659, 8.498, 20.696], [7.664, 1.491, 22.88], [9.306, 6.727, 20.314], [2.411, 1.493, 22.867], [5.192, 1.458, 20.502], [7.941, 1.526, 20.705], [9.074, 6.738, 22.399], [1.14, 8.786, 16.831], [1.417, 4.988, 19.157], [6.701, 8.584, 19.047], [3.821, 6.74, 22.39], [9.246, 9.914, 16.11], [10.113, 1.158, 14.284], [2.626, 6.72, 18.776], [4.778, 5.339, 13.672], [6.917, 1.643, 16.894], [5.686, 3.294, 14.824], [7.913, 6.789, 18.885], [0.182, 3.334, 18.553], [1.706, 2.04, 12.904], [7.555, 0.334, 10.123], [4.647, 6.754, 15.82], [2.058, 9.971, 14.58], [9.218, 2.943, 16.347], [9.75, 3.082, 12.498], [8.004, 9.995, 13.855], [3.974, 9.309, 16.291], [9.16, 7.226, 16.533], [5.52, 1.797, 15.733], [0.492, 10.127, 15.771], [0.137, 6.668, 18.631]]}, "run_times": ["melt and quench of 2 cells with the learned potential PET-MAD, 64 runs (164 atoms): 1,806 to 5,911 s each on 4 vCPUs (AMD EPYC, Intel Xeon).", "r²SCAN relaxation, 127 runs (164 atoms): 127 to 850 s each on 16 vCPUs (AMD EPYC, Intel Xeon).", "HSE06 single point, 4 runs (164 atoms): 457 to 719 s each on 16 vCPUs (AMD EPYC)."]}